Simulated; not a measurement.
{"formula": "Cs2TlLuF6", "space_group": "Fm-3m", "property": "refractive index and optical absorption", "method": {"name": "r²SCAN with spin–orbit coupling, by independent particles, with the shift that would give HSE06's gap without the coupling, and without excitons, local fields or phonons", "program": "dft", "known_error": "In our tests it missed 15 measured gaps of compounds of Tl, Pb or Bi by 0.4 eV on average, mostly too low, and eight refractive indices were 4% too high."}, "notes": ["Each transition is smeared by 0.1 eV, which limits how well an onset is placed.", "r²SCAN puts lutetium's filled 4f level too high, so it may form the valence top here or mix into it, where a real crystal's doesn't.", "In our tests on five halides of Tl or Pb, HSE06's gap with the coupling was 0.4 to 1.0 eV narrower than the measured one.", "The remaining notes are on the crystal's structure and ground state.", "Without spin–orbit coupling, the gap in r²SCAN of a halide of Tl or Pb is typically about 10% too narrow.", "With spin–orbit coupling a gap in r²SCAN is usually too narrow, so it needn't be nearer the real one than the gap without."], "structure": {"cell": {"a": 9.57}, "sites": [["Cs", "8c", 0.25, 0.25, 0.25], ["Tl", "4a", 0, 0, 0], ["Lu", "4b", 0.5, 0.5, 0.5], ["F", "24e", 0.278, 0, 0]], "relaxed_in": "r²SCAN", "starting_structure": "a guess, made by putting other elements into another crystal's structure, and relaxing or resizing it with learned potentials"}, "values": {"refractive_index_at_long_wavelengths": 1.59, "electronic_permittivity": 2.54, "refractive_index_at_589_nm": 1.61, "abbe_number": 44, "onset_of_direct_absorption_at_1_per_μm_eV": 5.74, "onset_above_band_gap_eV": 0.1, "onset_of_direct_absorption_at_10_per_μm_eV": 5.79, "direct_absorption_at_589_nm_per_μm": 0, "efficiency_of_an_ideal_solar_cell_0.5_μm_thick_by_direct_absorption_percent": 0.0}, "ground_state": {"method": "r²SCAN", "program": "dft", "energy_above_hull_meV_per_atom": 8, "magnetic_order": "none"}, "notes_on_the_results": {"notes": ["Every transition is moved up by 0.79 eV, which without the coupling would make the least direct gap 6.30 eV, as in HSE06. The coupling narrows r²SCAN's least direct gap by 0.56 eV, to 4.95 eV, which the shift makes 5.74 eV. It narrows r²SCAN's band gap by 0.37 eV, and the same change turns the 6.02 eV in HSE06 into 5.64 eV.", "Up to 13 eV, the mean ε₂, smoothed by 0.1 eV, has 6 peaks, of which the lowest in energy and the most prominent are 1.5 at 6.0 eV, 2.0 at 6.7 eV, 2.4 at 11.4 eV and 1.8 at 12.3 eV.", "Without the coupling, by the same functional and shift, absorption would reach 1 per μm at 6.30 eV, which is 0.28 eV above its band gap of 6.02 eV; the index at 589 nm would be 1.61; the Abbe number would be 47.2; a film's efficiency would be 0.0%.", "HSE06's own gap with the coupling is 5.76 eV, where this spectrum takes 5.64."]}, "run_times": {"this_property": ["r²SCAN single point (10 atoms, 4×4×4 k-mesh): 5 s on 4 vCPUs (AMD EPYC).", "HSE06 single point with band energies (10 atoms, 3×3×3 k-mesh, bands at 4 k-points): 11 s on 16 vCPUs (AMD EPYC).", "r²SCAN+SOC single point with band energies (10 atoms, 4×4×4 k-mesh, with a search for the band edges over many further k-points): 8 s on 16 vCPUs (AMD EPYC).", "r²SCAN+SOC single point with independent-particle optics (10 atoms, 4×4×4 k-mesh, 24×24×24 k-mesh for the optics, 198 bands): 4.5 min on 16 vCPUs (AMD EPYC).", "r²SCAN single point with independent-particle optics (10 atoms, 4×4×4 k-mesh, 24×24×24 k-mesh for the optics, 99 bands): 39 s on 16 vCPUs (AMD EPYC).", "r²SCAN single point with independent-particle optics (10 atoms, 4×4×4 k-mesh, 99 bands, k·p interpolation between the k-points): 25 s on 4 vCPUs (AMD EPYC).", "Together these used 89 vCPU-minutes."]}}